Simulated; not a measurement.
{"formula": "ScPtCu2", "space_group": "Pmmn", "property": "relaxed structure and formation energy", "method": {"name": "r²SCAN", "program": "our DFT code", "known_error": "On alloys and other crystals with few anions or none in our tests, it missed measured formation enthalpies by 0.05 eV per atom and volumes by 1.5% on average. Its competing phases and elements may have used any of our builds. Put on one zero, their energies agreed within 0.13 meV per atom in nine of ten, but about one magnetic run in fifty ended in another state."}, "notes": ["A learned potential took the relaxation's first steps, and DFT finished it. No distortion of lower symmetry was looked for, except any that an order of spins or orbitals brings, so the crystal may be unstable against one.", "The values with spin–orbit coupling rest on a further run, with no atom moved. All the others leave it out. In our tests on six compounds, our DFT code and VASP differed by 0.01 eV per atom on average in the coupling's effect on the formation energy.", "The hull is built from a list of measured and predicted phases of these elements, in the same method. Most of those were relaxed by a learned potential and then loosely by DFT, which in a few left the potential's cell as it was.", "In our tests the cohesive energies of 22 transition metals missed by 0.4 eV per atom on average, and a compound carries its elements' errors in proportion.", "The states at the Fermi level are averaged over about 0.1 eV.", "The formation energy is relative to hcp Sc (ferromagnetic in r²SCAN, unlike the real metal; the moments lower that metal by about 40 meV per Sc atom), fcc Pt and fcc Cu."], "structure": {"origin_choice": 2, "cell": {"a": 4.513, "b": 5.318, "c": 4.858}, "sites": [["Sc", "2a", 0.25, 0.25, 0.1414], ["Pt", "2b", 0.25, 0.75, 0.1854], ["Cu", "4e", 0.25, 0.5026, 0.6501]], "relaxed_in": "r²SCAN", "before_relaxation": {"source": "a calculated one from the Open Quantum Materials Database", "space_group": "Pmmn", "origin_choice": 2, "cell": {"a": 4.538, "b": 5.353, "c": 4.877}, "sites": [["Sc", "2a", 0.25, 0.25, 0.1407], ["Pt", "2b", 0.25, 0.75, 0.1812], ["Cu", "4e", 0.25, 0.5032, 0.6502]]}}, "values": {"formation_energy_eV_per_atom": -0.612, "energy_above_hull_meV_per_atom": 47, "cohesive_energy_eV_per_atom": 4.99, "band_gap_eV": 0.0, "states_at_fermi_level_per_eV_per_atom": 0.4, "unenhanced_sommerfeld_coefficient_mJ_per_K2_per_mol_of_atoms": 0.93, "density_g_per_cm3": 10.46, "volume_Å3_per_atom": 14.57, "magnetic_order": "none", "formation_energy_with_spin_orbit_eV_per_atom": -0.599, "band_gap_with_spin_orbit_eV": 0.0, "states_at_fermi_level_with_spin_orbit_per_eV_per_atom": 0.41, "dimensions_of_bonding": 3, "is_polar": false, "nearest_neighbours_Å": {"Pt–Cu": 2.61, "Sc–Pt": 2.67}, "neighbours": {"Sc": "4 Pt (2 at 2.67 and 2 at 2.76 Å) and 8 Cu (2 at 2.74, 4 at 2.80 and 2 at 2.81 Å) [anticuboctahedron]", "Pt": "8 Cu (2 at 2.61, 4 at 2.74 and 2 at 2.91 Å) and 4 Sc (2 at 2.67 and 2 at 2.76 Å) [anticuboctahedron]", "Cu": "4 Pt (1 at 2.61, 2 at 2.74 and 1 at 2.91 Å), 4 Cu (1 at 2.63 and 3 at 2.69 Å) and 4 Sc (1 at 2.74, 2 at 2.80 and 1 at 2.81 Å) [anticuboctahedron]"}, "shortest_distances_of_other_pairs_Å": {"Sc–Sc": 3.75, "Pt–Pt": 3.92}, "lowest_mixture_of_other_formulas": [{"formula": "ScPt", "space_group": "Cmcm", "share_of_atoms": 0.5, "formation_energy_eV_per_atom": -1.32, "structure_is_from": "OQMD"}, {"formula": "Cu", "share_of_atoms": 0.5}], "energy_above_that_mixture_meV_per_atom": 47}, "notes_on_the_results": {"notes": ["Another structure of this formula, one from Alexandria in space group I4/mmm, lies 7 meV per atom below the crystal. That structure has a formation energy of −0.620 eV per atom and 14.4 Å³ per atom, and is listed with 4 atoms in its primitive cell. On its own mesh of k-points, that structure's gap is zero in r²SCAN.", "The ScPt in the mixture lies 15 meV per atom below a measured form, which is in space group Pm-3m (COD 1523662).", "No lower state came from starting with parallel or opposed spins."]}, "run_times": {"relaxation_and_ground_state": ["The learned potential PET-MAD, first guess at the structure, which DFT may not use (8 atoms): 8 s on 4 vCPUs (AMD EPYC).", "Our DFT code, r²SCAN single point, 9 runs: from 10 s (8 atoms, 256 k-points, light settings) to 47 s (16 atoms, 128 k-points, spin-polarised, light settings) on 4 vCPUs (AMD EPYC), summing to 3.2 min.", "Our DFT code, r²SCAN single point, 2 runs (16 atoms, 128 k-points, spin-polarised, light settings): 13 s each on 16 vCPUs (AMD EPYC).", "Our DFT code, r²SCAN relaxation, 2 runs (8 atoms, 5 steps): 9 s (300 k-points) and 16 s (784 k-points) on 16 vCPUs (AMD EPYC).", "Our DFT code, r²SCAN single point with band energies (8 atoms, 392 k-points, bands at 320 k-points): 9 s on 16 vCPUs (AMD EPYC).", "Our DFT code, r²SCAN single point with density of states (8 atoms, 216 k-points, 1,728-point k-mesh for the density of states): 12 s on 16 vCPUs (AMD EPYC).", "Our DFT code, r²SCAN+SOC single point with density of states (8 atoms, 216 k-points, 1,728-point k-mesh for the density of states): 27 s on 16 vCPUs (AMD EPYC).", "Together these used 40 vCPU-minutes."]}}